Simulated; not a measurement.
{"formula": "Tl2MnCrS4", "space_group": "Fddd", "property": "band gap", "method": {"name": "HSE06, without phonons or spin–orbit coupling", "program": "dft", "known_error": "In our tests on 44 magnetic insulators of 3d metals, HSE06 missed the measured gap, mostly an edge of absorption, by 0.7 eV on average, and was usually too wide."}, "notes": ["HSE06's band edges were sought on its k-mesh, at points where the ground state's bands lie at or near their edges, and where its own levels pointed to a narrower gap. So a place that symmetry doesn't fix is usually taken from those bands, and is only rough.", "HSE06 can open a false gap in a magnetic chalcogenide, pnictide or intermetallic compound of V, Cr, Fe, Co or Ni that is really a metal, or make a real gap far too wide: in one of our tests three times the measured one.", "HSE06 with spin–orbit coupling isn't set up here for magnets.", "Spin–orbit coupling, which is left out, may change this gap.", "Coordinates of k are in the reciprocal axes of the conventional cell.", "The remaining notes are on the crystal's structure and ground state.", "r²SCAN+rVV10 can choose the wrong magnetic order, or give one to a crystal that really has none."], "structure": {"origin_choice": 2, "cell": {"a": 5.622, "b": 12.954, "c": 21.802}, "sites": [["Tl", "16g", 0.125, 0.125, 0.4449], ["Mn", "8a", 0.125, 0.125, 0.125], ["Cr", "8b", 0.125, 0.125, 0.625], ["S", "32h", 0.097, 0.2785, 0.933]], "relaxed_in": "r²SCAN+rVV10", "starting_structure": "a calculated one from the Alexandria database"}, "values": {"band_gap_eV": 1.42, "gap_type": "indirect", "valence_top_at": "near k = (0.33, 0, 0)", "conduction_bottom_at": "Γ", "least_direct_gap_eV": 1.56, "least_direct_gap_at": "Γ", "band_gap_with_spin_orbit_eV": null}, "ground_state": {"method": "r²SCAN+rVV10", "program": "dft", "energy_above_hull_meV_per_atom": 118, "band_gap_eV": 0.49, "band_gap_with_spin_orbit_eV": 0.47, "magnetic_order": "antiferromagnetic"}, "run_times": {"this_property": ["HSE06 single point with band energies (16 atoms, 24 k-points, bands at 2 k-points, spin-polarised): 83 s on 16 vCPUs (Intel Xeon)."]}}